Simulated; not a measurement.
{"formula": "K2ThI2Br4", "space_group": "I4/mmm", "property": "relaxed structure and formation energy", "method": {"name": "r²SCAN+rVV10", "program": "our DFT code"}, "notes": ["A learned potential took the relaxation's first steps, and DFT finished it. No distortion of lower symmetry was looked for, except any that an order of spins or orbitals brings, so the crystal may be unstable against one.", "The values with spin–orbit coupling rest on a further run, with no atom moved. All the others leave it out. In our tests on ThN and ThTe, the coupling raised the formation energy by 0.01 eV per atom in our DFT code, but by 0.06 and 0.03 in VASP.", "The hull is built from a list of measured and predicted phases of these elements, in the same method. Most of those were relaxed by a learned potential and then loosely by DFT, which in a few left the potential's cell as it was.", "In our tests the cohesive energies of Th to Cm missed by up to 1 eV per atom.", "The formation energy is relative to bcc K, fcc Th, solid I₂ and solid Br₂.", "Our list of phases has no other structure of this formula, so none was compared.", "Thorium has no stable isotope, so this crystal is radioactive.", "The gap of a halide in r²SCAN+rVV10 is typically 25 to 35% too narrow, by our tests.", "With spin–orbit coupling a gap in r²SCAN+rVV10 is usually too narrow, so it needn't be nearer the real one than the gap without."], "values": {"formation_energy_eV_per_atom": -1.796, "energy_above_hull_meV_per_atom": 55, "cohesive_energy_eV_per_atom": 3.69, "band_gap_eV": 4.0, "gap_is_direct": true, "least_direct_gap_eV": 4.0, "density_g_per_cm3": 4.15, "volume_Å3_per_atom": 39.28, "magnetic_order": "none", "formation_energy_with_spin_orbit_eV_per_atom": -1.791, "band_gap_with_spin_orbit_eV": 3.79, "least_direct_gap_with_spin_orbit_eV": 3.79, "dimensions_of_bonding": 3, "is_polar": false, "nearest_neighbours_Å": {"Th–Br": 2.8, "Th–I": 3.09, "K–I": 3.85}, "neighbours": {"K": "4 I at 3.85 Å and 8 Br at 4.04 Å [KI₄Br₈ cuboctahedron]", "Th": "4 Br at 2.80 Å and 2 I at 3.09 Å [ThBr₄I₂ octahedron]", "I": "1 Th at 3.09 Å and 4 K at 3.85 Å", "Br": "1 Th at 2.80 Å and 4 K at 4.04 Å"}, "lowest_mixture_of_other_formulas": [{"formula": "K2ThBr6", "space_group": "P2_1/c", "share_of_atoms": 0.667, "formation_energy_eV_per_atom": -1.998, "structure_is_from": "Alexandria"}, {"formula": "K2ThI6", "space_group": "P2_1/c", "share_of_atoms": 0.333, "formation_energy_eV_per_atom": -1.558, "structure_is_from": "Alexandria"}], "energy_above_that_mixture_meV_per_atom": 55}, "structure": {"cell": {"a": 7.703, "c": 11.914}, "sites": [["K", "4d", 0, 0.5, 0.25], ["Th", "2a", 0, 0, 0], ["I", "4e", 0, 0, 0.2593], ["Br", "8h", 0.2574, 0.2574, 0]], "relaxed_in": "r²SCAN+rVV10", "before_relaxation": {"source": "a calculated one from the Alexandria database", "space_group": "I4/mmm", "cell": {"a": 7.956, "c": 12.116}, "sites": [["K", "4d", 0, 0.5, 0.25], ["Th", "2a", 0, 0, 0], ["I", "4e", 0, 0, 0.2566], ["Br", "8h", 0.2508, 0.2508, 0]]}}, "notes_on_the_results": {"notes": ["No moments survive from a start with parallel spins.", "The band gap is direct, at Γ."], "on_the_method": {"known_error": "On compounds with a large volume per atom in our tests, it missed measured formation enthalpies by 0.06 eV per atom and volumes by 1.7% on average. Its competing phases and elements may have used any of our builds. Put on one zero, their energies agreed within 0.13 meV per atom in nine of ten, but about one magnetic run in fifty ended in another state."}}, "run_times": {"relaxation_and_ground_state": ["The learned potential PET-MAD, first guess at the structure, which DFT may not use (9 atoms): 9 s on 4 vCPUs (AMD EPYC).", "Our DFT code, r²SCAN+rVV10 single point, 2 runs (9 atoms): 9 s (16 k-points) and 13 s (3×3×3 k-mesh, spin-polarised) on 4 vCPUs (Intel Xeon).", "Our DFT code, r²SCAN+rVV10 relaxation (9 atoms, 3×3×3 k-mesh, 6 steps): 16 s on 4 vCPUs (Intel Xeon).", "Our DFT code, r²SCAN+rVV10 relaxation (9 atoms, 5×5×5 k-mesh, 2 steps): 10 s on 16 vCPUs (Intel Xeon).", "Our DFT code, r²SCAN+rVV10 single point with band energies, 2 runs (9 atoms, 3×3×3 k-mesh): 7 s (bands at 3 k-points) and 14 s (bands at 28 k-points) on 4 vCPUs (Intel Xeon).", "Our DFT code, r²SCAN+rVV10+SOC single point with band energies, 2 runs (9 atoms, 16 k-points): 11 s (bands at 9 k-points) and 21 s (with a search for the band edges over many further k-points) on 16 vCPUs (Intel Xeon).", "Together these used 16 vCPU-minutes."]}}